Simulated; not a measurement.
{"formula": "Cd2Sn2AsP3", "space_group": "C2", "property": "dielectric response", "method": {"name": "r²SCAN perturbation theory for the field, and r²SCAN+rVV10 finite displacements for the vibrations, at 0 K", "program": "dft", "known_error": "In our tests against measurements, in r²SCAN, electronic permittivities of main-group and closed-shell compounds were typically 4% too high (65 crystals), and static ones under 20 were 4% off (85, mostly measured at room temperature)."}, "notes": ["In our tests on crystals that have gaps under 1.5 eV and no Pb or Bi, the electronic permittivity was up to 40% off.", "The indices and the reflectance, at normal incidence, hold well below the gap and above the vibrations, and the polarisability is by Clausius and Mossotti's relation. A single permittivity is a mean over directions, and the single index and the reflectance follow from the mean electronic permittivity. The principal indices are listed lowest first, and the birefringence is their spread.", "Tensors have x along a and y in the plane of a and b, and a Born tensor is that of the atom at its site's listed position, with a row for each direction of the field. An element's sites are numbered in the structure's order.", "The listed frequencies are harmonic, at Γ and transverse, with each degenerate set given once. Stability away from Γ wasn't calculated.", "The static permittivity is for a cell that keeps its shape, so it leaves out any part from a piezoelectric strain.", "The values leave out spin–orbit coupling."], "caution": "The crystal's structure or ground state is in some doubt; see the notes after the results.", "values": {"static_permittivity": 14.1, "electronic_permittivity": 11.4, "ionic_permittivity": 2.7, "refractive_index": 3.37, "principal_refractive_indices": [3.35, 3.353, 3.413], "birefringence": 0.063, "reflectance_below_the_gap": 0.294, "electronic_polarisability_Å3_per_formula_unit": 38.3, "static_permittivity_tensor": [[14.3, 0, 0.1], [0, 14.0, 0], [0.1, 0, 14.0]], "electronic_permittivity_tensor": [[11.6, 0, 0.2], [0, 11.2, 0], [0.2, 0, 11.3]], "born_charges_e": [{"site": "Cd", "mean": 2.09, "tensor": [[1.99, -0.01, -0.13], [-0.09, 2.17, 0.09], [-0.12, -0.09, 2.11]]}, {"site": "Sn", "mean": 2.63, "tensor": [[2.72, -0.14, 0.12], [0.13, 2.55, -0.37], [0.07, 0.3, 2.61]]}, {"site": "As", "mean": -2.05, "tensor": [[-2.0, 0, 0.09], [0, -1.95, 0], [-0.04, 0, -2.2]]}, {"site": "P1", "mean": -2.49, "tensor": [[-2.76, 0, 0.07], [0, -2.34, 0], [0.19, 0, -2.39]]}, {"site": "P2", "mean": -2.45, "tensor": [[-2.34, 0.13, -0.08], [0.22, -2.58, 0.12], [-0.03, 0.06, -2.43]]}], "infrared_active_frequencies_cm-1": [52, 54, 71, 74, 87, 92, 142, 146, 171, 194, 216, 226, 277, 280, 283, 300, 308, 328, 329, 332, 342], "permittivity_that_each_adds": [0.02, 0.0, 0.0, 0.01, 0.02, 0.02, 0.11, 0.06, 0.0, 0.24, 0.12, 0.2, 0.3, 0.45, 0.23, 0.15, 0.37, 0.18, 0.02, 0.04, 0.18], "other_optical_frequencies_cm-1": [], "highest_polar_longitudinal_frequency_cm-1": 353}, "structure": {"cell": {"a": 13.078, "b": 5.941, "c": 5.977, "beta": 116.98}, "sites": [["Cd", "4c", 0.1296, 0, 0.87], ["Sn", "4c", 0.1257, 0.5111, 0.3787], ["As", "2a", 0, 0.2562, 0], ["P", "2b", 0, 0.7509, 0.5], ["P", "4c", 0.2504, 0.2594, 0.7409]], "relaxed_in": "r²SCAN+rVV10", "starting_structure": "a calculated one from the Open Quantum Materials Database"}, "ground_state": {"method": "r²SCAN+rVV10", "program": "dft", "energy_above_hull_meV_per_atom": 2, "magnetic_order": "none"}, "notes_on_the_results": {"notes": ["Of the 2.70 that the ions add to the mean permittivity, 0.45 comes from the vibration at 280 cm⁻¹ (kinetic energy 87% P), 0.37 from that at 308 cm⁻¹ (81% P and 16% Sn) and 0.30 from that at 277 cm⁻¹ (85% P and 14% Cd). The lowest vibration that adds 0.1 or more is at 142 cm⁻¹ (53% Cd and 39% Sn), and adds 0.11. The polar vibrations' mean frequency, weighted by what each adds and taken over inverse squares, is 249 cm⁻¹. That leaves out those under 142 cm⁻¹, which together add only 0.06.", "The lowest optical vibration's kinetic energy is 65% Cd and 17% Sn, and the highest one's 86% P and 13% Sn.", "The remaining notes are on the crystal's structure and ground state.", "At its size, the gap in r²SCAN+rVV10 is typically 20 to 40% too narrow, by our tests, and can be under half the real one."]}, "run_times": {"this_property": ["r²SCAN+rVV10 finite-difference Γ-point phonons with their ground state (8 atoms, 200 k-points): 8.7 min on 16 vCPUs (Intel Xeon).", "r²SCAN DFPT permittivity and Born charges with their ground state (8 atoms, 200 k-points, 5,280-point k-mesh for the field's response in a reduced basis): 56 min on 32 vCPUs (Intel Xeon).", "Together these used 32 vCPU-hours."]}}